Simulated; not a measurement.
{"formula": "CoZn5", "space_group": "Cmmm", "property": "relaxed structure and formation energy", "method": {"name": "r²SCAN", "program": "dft", "known_error": "On magnetic metals in our tests, it missed measured formation enthalpies by 0.08 eV per atom and volumes by 2% on average. Its competing phases and elements may have used any of our builds. Put on one zero, their energies agreed within 0.13 meV per atom in nine of ten, but about one magnetic run in fifty ended in another state."}, "notes": ["A learned potential took the relaxation's first steps, and DFT finished it. No distortion of lower symmetry was looked for, except any that an order of spins or orbitals brings, so the crystal may be unstable against one.", "The hull is built from a list of measured and predicted phases of these elements, in the same method. Most of those were relaxed by a learned potential and then loosely by DFT, which in a few left the potential's cell as it was.", "In our tests the cohesive energies of 22 transition metals missed by 0.4 eV per atom on average, and a compound carries its elements' errors in proportion.", "The states at the Fermi level are averaged over about 0.1 eV.", "A label such as Zn1 counts that element's sites, in the structure's order.", "The formation energy is relative to ferromagnetic fcc Co (lower in r²SCAN than its usual form) and hcp Zn.", "Our list of phases has no other structure of this formula, so none was compared.", "r²SCAN puts the magnetic metals Cr, Fe and Co too low in energy beside many of their compounds, so one that has been made can seem unstable, most of all where that element is among its competing phases. In our tests, the formation energies of CoSb, Co₂P, Zr₂Co, HfCo₂, FeGe, FeSi and Cr₃Si lay about 0.1 to 0.2 eV per atom above measured ones, but those of Pt's alloys with Cr or Fe (CrPt₃, FePt, FePt₃ and Fe₃Pt) lay about as far below.", "r²SCAN can give a metal moments that are too large, or that the real one lacks, and can choose the wrong order."], "values": {"formation_energy_eV_per_atom": -0.001, "energy_above_hull_meV_per_atom": 64, "cohesive_energy_eV_per_atom": 2.02, "band_gap_eV": 0.0, "states_at_fermi_level_per_eV_per_atom": 0.28, "unenhanced_sommerfeld_coefficient_mJ_per_K2_per_mol_of_atoms": 0.65, "density_g_per_cm3": 8.15, "volume_Å3_per_atom": 13.1, "magnetic_order": "antiferromagnetic", "kind_of_order_is_decided_in_this_method": true, "net_moment_μB_per_formula_unit": 0.0, "dimensions_of_bonding": 3, "is_polar": false, "nearest_neighbours_Å": {"Co–Zn": 2.59, "Zn–Zn": 2.61}, "neighbours": {"Co": "12 Zn (4 at 2.59, 4 at 2.61 and 4 at 2.68 Å) [cuboctahedron]", "Zn1": "8 Zn (4 at 2.61 and 4 at 2.66 Å) and 4 Co at 2.61 Å [cuboctahedron]", "Zn2": "2 Co at 2.59 Å and 10 Zn at 2.61 to 2.76 Å [cuboctahedron]", "Zn3": "10 Zn (6 at 2.61, 2 at 2.68 and 2 at 2.76 Å) and 2 Co at 2.68 Å [cuboctahedron]"}, "shortest_distances_of_other_pairs_Å": {"Co–Co": 3.6}, "lowest_mixture_of_other_formulas": [{"formula": "Co2Zn11", "space_group": "I-43m", "share_of_atoms": 0.948, "formation_energy_eV_per_atom": -0.065, "structure_is_from": "the Materials Project"}, {"formula": "Co2Zn3", "space_group": "P4_132", "share_of_atoms": 0.052, "formation_energy_eV_per_atom": -0.069, "structure_is_from": "our own calculations"}], "energy_above_that_mixture_meV_per_atom": 64}, "structure": {"cell": {"a": 3.598, "b": 11.533, "c": 3.79}, "sites": [["Co", "2a", 0, 0, 0], ["Zn", "2c", 0.5, 0, 0.5], ["Zn", "4i", 0, 0.338, 0], ["Zn", "4j", 0, 0.164, 0.5]], "relaxed_in": "r²SCAN", "before_relaxation": {"source": "a calculated one from the Alexandria database", "space_group": "Cmmm", "cell": {"a": 3.74, "b": 11.587, "c": 3.755}, "sites": [["Co", "2a", 0, 0, 0], ["Zn", "2c", 0.5, 0, 0.5], ["Zn", "4i", 0, 0.34, 0], ["Zn", "4j", 0, 0.1611, 0.5]]}}, "notes_on_the_results": {"notes": ["The relaxed crystal is itself among the listed phases, one from Alexandria.", "Its electrons could fill whole bands, but these overlap the next by at least 1.88 eV."]}, "run_times": {"relaxation_and_ground_state": ["The learned potential PET-OMat, first guess at the structure, which DFT may not use (6 atoms): 12 s on 4 vCPUs (Intel Xeon).", "r²SCAN single point, 17 runs: from 8 s (6 atoms, 400 k-points, light settings) to 33 s (6 atoms, 1,080 k-points, spin-polarised) on 4 vCPUs (AMD EPYC), summing to 4.3 min.", "r²SCAN single point, 8 runs (spin-polarised): from 7 s (12 atoms, 200 k-points, light settings) to 45 s (24 atoms, 336 k-points) on 16 vCPUs (AMD EPYC), summing to 1.9 min.", "r²SCAN relaxation, 7 runs (spin-polarised): from 14 s (6 atoms, 480 k-points, 8 steps) to 2.1 min (24 atoms, 336 k-points, 11 steps) on 16 vCPUs (AMD EPYC), summing to 4.2 min.", "r²SCAN single point with band energies (12 atoms, 600 k-points, bands at 235 k-points, spin-polarised): 29 s on 16 vCPUs (AMD EPYC).", "Together these used 2.1 vCPU-hours."]}}